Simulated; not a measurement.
{"formula": "Fe2Ge", "space_group": "Pnma", "property": "magnetic moments under pressure", "method": {"name": "r²SCAN, from cells of slightly less and more volume with the shape and atoms relaxed, at 0 K", "program": "dft", "known_error": "In our tests of r²SCAN on three strongly magnetic metals, the net moment's fall with pressure was within 12% of the measured one in two of them, but three times too small in YFe₂, and in 29 crystals whose d ln m/d ln V was 1 or more, another meta-GGA found no magnetic order in half, and typically differed by a factor of two in the rest."}, "notes": ["The remaining notes are on the crystal's structure and ground state.", "r²SCAN puts the magnetic metals Cr, Fe and Co too low in energy beside many of their compounds, so one that has been made can seem unstable, most of all where that element is among its competing phases.", "r²SCAN can give a metal moments that are too large, or that the real one lacks, and can choose the wrong order."], "caution": "Some of these results are doubtful; see the notes after them.", "values": {"log_moment_slope_with_log_volume": 0.98, "hydrostatic_bulk_modulus_GPa": 111}, "structure": {"cell": {"a": 6.119, "b": 3.077, "c": 8.095}, "sites": [["Fe", "4c", 0.1064, 0.25, 0.2277], ["Fe", "4c", 0.1125, 0.25, 0.5911], ["Ge", "4c", 0.1749, 0.25, 0.9072]], "relaxed_in": "r²SCAN", "starting_structure": "a calculated one from the Alexandria database"}, "ground_state": {"method": "r²SCAN", "program": "dft", "energy_above_hull_meV_per_atom": 87, "magnetic_order": "ferromagnetic"}, "notes_on_the_results": {"notes": ["With 2% less and more volume (steps of 0.02 in ln V), and the shape and atoms relaxed, in the same magnetic order, the pressure changes by +2.29 and −2.13 GPa, which is a bulk modulus of 111 GPa. Each 1% of volume changes a by 0.67%, b by 0.32% and c by 0.00%.", "The integral of the spin density's size, which is 1.87 μB per atom, changes by −2.10% when squeezed and by +1.83% when stretched, so d ln m/d ln V is 0.98. The net moment changes by −0.112 and +0.097 μB per formula unit.", "Its elastic constants give a hydrostatic bulk modulus of 105 GPa instead, so the modulus and any slopes are rough.", "The remaining notes are on the crystal's structure and ground state.", "The crystal's relaxation moved far from the starting structure."]}, "run_times": {"this_property": ["r²SCAN relaxation in a fixed cell, 8 runs (12 atoms, 528 k-points, spin-polarised): from 16 s (2 steps) to 1.9 min (4 steps) on 16 vCPUs, summing to 6.4 min."]}}